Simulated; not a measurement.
{"formula": "MnFeSbO6", "space_group": "P4_2nm", "property": "band gap and magnetic moments under pressure", "method": {"name": "r²SCAN+U (U = 1.7 eV on Mn and 2.5 eV on Fe), from cells of slightly less and more volume with the shape and atoms relaxed, at 0 K", "program": "dft", "known_error": "In our tests of r²SCAN on nine mostly stiff crystals without moments, the gap's dE/d ln V was on average 1.0 eV from the measured one and its dE/dP 7 meV per GPa, though a soft crystal's error per GPa can be many times that, and those tests say nothing of a magnet's slopes."}, "notes": ["The slopes leave out spin–orbit coupling, which can change them.", "The remaining notes are on the crystal's structure and ground state.", "In our tests on oxides, the gap in r²SCAN with a U missed measured ones by 0.5 eV on average, and was about as often too wide as too narrow.", "r²SCAN+U can choose the wrong magnetic order, or give one to a crystal that really has none."], "structure": {"cell": {"a": 4.563, "c": 9.05}, "sites": [["Mn", "2a", 0, 0, 0], ["Fe", "2a", 0, 0, 0.3322], ["Sb", "2a", 0, 0, 0.6654], ["O", "4c", 0.192, 0.192, 0.1604], ["O", "4c", 0.1896, 0.1896, 0.8381], ["O", "4c", 0.2028, 0.2028, 0.501]], "relaxed_in": "r²SCAN+U (U = 1.7 eV on Mn and 2.5 eV on Fe)", "starting_structure": "a guess, made by putting other elements into another crystal's structure, and relaxing or resizing it with learned potentials"}, "values": {"gap_slope_with_pressure_meV_per_GPa": 34.0, "gap_slope_with_log_volume_eV": -7.36, "least_direct_gap_slope_with_log_volume_eV": -6.5, "log_moment_slope_with_log_volume": 0.25, "hydrostatic_bulk_modulus_GPa": 216}, "ground_state": {"method": "r²SCAN+U", "program": "dft", "energy_above_hull_meV_per_atom": 8, "band_gap_eV": 1.81, "band_gap_with_spin_orbit_eV": 1.8, "magnetic_order": "antiferromagnetic"}, "notes_on_the_results": {"notes": ["With 2% less and more volume (steps of 0.02 in ln V), and the shape and atoms relaxed, in the same magnetic order, the pressure changes by +4.55 and −4.11 GPa, which is a bulk modulus of 216 GPa. Each 1% of volume changes a by 0.39% and c by 0.22%.", "The r²SCAN+U gap changes by +148 meV when squeezed and by −146 meV when stretched, so dE/d ln V is −7.36 eV and dE/dP is 34.0 meV per GPa.", "The least direct gap changes by +129 meV when squeezed and by −131 meV when stretched, so its dE/d ln V is −6.50 eV and its dE/dP is 30.0 meV per GPa.", "The integral of the spin density's size, which is 0.89 μB per atom, changes by −0.48% when squeezed and by +0.51% when stretched, so d ln m/d ln V is 0.25."]}, "run_times": {"this_property": ["r²SCAN+U relaxation in a fixed cell, 7 runs (36 atoms, 96 k-points, spin-polarised): from 63 s to 2.9 min (both of those: 5 steps) on 16 vCPUs, summing to 10 min.", "r²SCAN+U single point with band energies, 3 runs (36 atoms, 96 k-points, bands at 47 k-points, spin-polarised): 72 to 92 s each on 16 vCPUs (Intel Xeon), summing to 4.2 min.", "Together these used 3.8 vCPU-hours."]}}